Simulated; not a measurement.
{"material": "amorphous SiO₂/largely crystalline HfO₂ with an oxide layer of 75% Mg and 25% V", "family": "dipole layers between amorphous silica and largely crystalline hafnia", "design": {"dopant": "V", "codopant": "Mg", "share": 75}, "added_cations_1e14_per_cm2": {"Mg": 5.44, "V": 1.81}, "method": "Learned potentials made this structure. NEP89 quenched the two films, and PET-MAD relaxed them, and then, with every mass set to 25 u, melted the middle of the stack at 5000 K, held it at 3200 K for 4.5 ps, cooled it to 1400 K in 9 ps and then to 100 K, and relaxed it. r²SCAN at 500 eV (PAW, Γ point, dipole correction) then relaxed it for up to 12 steps, towards 0.12 eV/Å. Atoms tagged 0 stayed where the potentials put them, and those tagged 2 moved as one body. The undoped stacks' and crystalline oxides' values were calculated beforehand in the DFT code, with the same PAW files. A threshold shift is the vacuum step of a blank, which is the same stack with a layer of HfO₂, less this stack's.", "check_against_measurements": "This method missed its check: for six elements, differences between mean shifts were 0.32 V off, where 0.25 was allowed and predicting no change gives 0.44. That supports a large change's direction, and not its size. The other quantities are unchecked. No measured shift was compared for V.", "limits": "There is no silicon channel, gate metal or fixed charge, and the layer was put at the interface by hand. The potentials have no explicit long-range electrostatics. PET-MAD's energies favour large dipoles more than r²SCAN's do, so it probably exaggerates differences between layers. The slab's free faces can set its gap. The melt's height is fixed by an assumed volume for each oxide, which the added thickness mostly repeats.", "note": "This is one small glass. Its step scatters from glass to glass by 0.6 to 1.2 V, depending on the layer, so only the mean of many is a prediction. A state's shares are as the DFT code divides it among the atoms, and another division would give other shares.", "zero_of_the_shifts": "The blank only adds HfO₂ to HfO₂, which should shift nothing, yet its vacuum step lies 0.26 ± 0.05 V from that of the stack with no layer, for an unknown cause. So the zero of these shifts is unsure by about that much, and those from the blank were mostly more negative than the measured ones.", "threshold_shift_of_all_cells_V": {"mean": -0.298, "standard_error": 0.081, "cells": 127, "mean_from_the_stack_with_no_layer": -0.029}, "r2SCAN": {"vacuum_step_hafnia_less_silica_eV": -1.03, "slab_gap_eV": 2.289, "highest_filled_state_shares": {"O": 0.94, "Si": 0.0, "Hf": 0.06, "Mg": 0.0, "V": 0.0}, "lowest_empty_state_shares": {"O": 0.26, "Si": 0.01, "Hf": 0.04, "Mg": 0.0, "V": 0.7}, "threshold_shift_V": -0.115, "largest_force_left_eV_per_angstrom": 0.11, "dopants": {"Mg": {"effective_coordination_number": 4.12, "oxygen_bond_angstrom": 2.042, "share_of_its_oxygens_on_Si": 0.78, "share_of_its_oxygens_on_Hf": 0.11}, "V": {"effective_coordination_number": 3.88, "oxygen_bond_angstrom": 1.706, "share_of_its_oxygens_on_Si": 0.12, "share_of_its_oxygens_on_Hf": 0.62}}, "Si_O_Si_bridges": 41, "oxygens_on_one_Si": 14, "O_O_bonds": 0}, "structure_from_the_learned_potentials": {"cell_angstrom": [10.5, 10.5, 28.0], "elements": "O O O O O O O O O Si O O Si Si O Si Si Si O O O O O O O Si O O O O O Si O O O O O O O O O O Si Si Si O Si O O O Si O O O Si Si O O Si Si Si O Si O Si Si O O Si O Si Si O Hf O O Hf Hf Hf O O Hf Hf O O O O Hf O O O O Hf Hf Hf Hf Hf O O O O Hf Hf O O O Hf O Hf O O O Hf Hf O O Hf O O Hf O Hf O O O Hf Hf O O O O O O Hf O O O O O O O O O O O O Mg O Mg Mg Mg O O O V O O Mg V O Mg O O", "tags": "0110111011010100010100100010011100100001110011011111110100010000010011112111221212211112112211111122211222221222112122222212122111112212221211111111111111111111111", "positions_angstrom": [[2.528, 2.356, 7.569], [2.287, 7.156, 10.896], [9.401, 9.536, 12.924], [9.384, 2.866, 5.296], [5.824, 3.16, 12.399], [0.144, 3.891, 11.615], [1.31, 8.629, 13.393], [5.701, 1.542, 7.955], [4.198, 1.846, 10.252], [1.769, 8.167, 9.696], [9.777, 0.232, 5.566], [0.056, 8.191, 9.868], [1.121, 2.605, 8.343], [1.799, 1.484, 14.129], [4.651, 5.591, 5.027], [5.046, 5.304, 8.181], [5.757, 1.38, 6.342], [9.166, 8.921, 9.43], [10.267, 6.33, 7.382], [9.242, 3.838, 16.191], [6.161, 8.542, 7.684], [0.676, 4.146, 8.187], [4.208, 9.066, 12.538], [8.3, 8.687, 6.015], [2.06, 7.514, 8.167], [2.782, 2.344, 5.951], [5.481, 0.631, 12.25], [6.246, 7.569, 5.241], [6.214, 5.723, 7.149], [8.684, 10.059, 10.469], [2.399, 9.606, 9.851], [9.393, 4.896, 11.298], [2.756, 3.814, 5.263], [6.211, 10.37, 5.867], [8.087, 4.213, 11.966], [10.495, 1.789, 7.502], [9.468, 9.701, 8.021], [2.093, 6.323, 5.858], [4.251, 1.66, 5.729], [5.323, 8.82, 10.22], [1.342, 2.293, 9.909], [7.812, 7.853, 9.586], [6.706, 8.83, 6.187], [8.045, 3.649, 5.883], [5.678, 9.622, 12.996], [6.756, 2.011, 10.246], [3.29, 5.213, 5.845], [6.934, 8.833, 12.492], [10.288, 1.183, 11.617], [5.248, 6.537, 9.255], [6.563, 1.775, 11.83], [5.368, 3.956, 9.044], [7.932, 1.255, 12.482], [9.554, 6.366, 11.967], [1.117, 7.121, 6.896], [6.715, 4.559, 12.818], [1.428, 1.684, 5.302], [7.371, 4.934, 5.055], [9.78, 4.975, 8.148], [0.761, 2.409, 11.407], [6.162, 5.963, 5.544], [6.855, 2.518, 5.906], [9.676, 9.382, 6.45], [8.59, 4.231, 7.323], [10.389, 1.69, 5.87], [6.134, 7.968, 9.18], [3.717, 4.89, 7.376], [0.492, 8.458, 6.205], [9.029, 0.228, 11.882], [9.254, 5.099, 9.68], [5.433, 2.353, 9.326], [0.131, 9.531, 13.967], [3.518, 9.157, 22.973], [0.042, 9.917, 17.246], [0.954, 3.188, 17.903], [7.144, 1.485, 15.617], [1.769, 2.757, 22.543], [1.77, 8.006, 22.541], [8.729, 6.479, 18.731], [7.021, 6.716, 22.91], [2.518, 8.498, 16.076], [3.518, 5.342, 21.443], [5.269, 8.005, 22.542], [1.313, 2.739, 15.104], [3.197, 4.585, 12.574], [1.234, 6.0, 14.266], [7.072, 5.502, 19.284], [0.022, 0.092, 21.442], [9.577, 6.505, 16.854], [5.389, 3.328, 17.11], [0.017, 3.907, 22.967], [5.268, 9.472, 21.154], [1.967, 1.627, 18.888], [5.35, 1.87, 18.688], [3.819, 4.636, 17.407], [5.616, 7.198, 18.782], [0.782, 7.037, 16.015], [5.18, 5.993, 17.332], [0.02, 6.718, 22.909], [3.52, 1.467, 22.915], [1.77, 4.221, 21.151], [6.568, 10.172, 16.345], [3.562, 9.49, 17.509], [8.771, 9.476, 21.15], [1.771, 1.494, 20.961], [8.772, 6.747, 20.955], [8.769, 2.755, 22.536], [0.02, 9.159, 22.967], [8.541, 1.129, 18.797], [7.016, 3.906, 22.962], [5.266, 1.493, 20.955], [7.02, 1.466, 22.906], [7.153, 3.314, 16.125], [1.868, 6.758, 18.939], [5.269, 6.744, 20.958], [5.728, 9.699, 14.626], [5.267, 2.756, 22.536], [8.768, 4.224, 21.148], [8.775, 1.496, 20.953], [0.018, 5.341, 21.441], [1.772, 6.743, 20.958], [7.019, 0.089, 21.44], [0.02, 0.445, 19.214], [3.519, 3.908, 22.969], [0.682, 8.229, 18.049], [7.018, 5.341, 21.441], [3.519, 0.09, 21.447], [3.511, 8.066, 18.892], [6.817, 0.38, 19.349], [3.731, 6.878, 13.765], [6.186, 5.969, 12.229], [3.546, 0.342, 19.297], [1.772, 9.47, 21.149], [8.77, 8.008, 22.538], [5.435, 8.707, 17.275], [3.519, 6.716, 22.913], [0.019, 1.466, 22.913], [5.267, 4.222, 21.147], [0.077, 5.756, 19.381], [7.02, 9.157, 22.966], [7.45, 2.628, 18.214], [1.86, 0.368, 17.31], [6.894, 4.363, 14.413], [9.885, 1.444, 16.834], [3.062, 0.598, 14.384], [3.421, 5.46, 19.316], [3.825, 2.838, 11.959], [10.25, 8.907, 15.444], [4.291, 7.206, 11.701], [4.018, 10.228, 10.666], [3.13, 9.025, 14.209], [0.441, 0.59, 14.219], [1.957, 2.147, 12.541], [8.46, 10.09, 17.39], [2.95, 5.424, 14.022], [7.467, 7.954, 18.732], [3.55, 4.556, 15.352], [0.929, 7.0, 12.35], [0.122, 2.902, 16.436], [4.995, 0.637, 17.171], [7.715, 7.283, 11.838], [3.532, 2.876, 18.683], [1.991, 5.856, 17.121]]}, "structure_after_r2SCAN": {"cell_angstrom": [10.5, 10.5, 28.0], "elements": "O O O O O O O O O Si O O Si Si O Si Si Si O O O O O O O Si O O O O O Si O O O O O O O O O O Si Si Si O Si O O O Si O O O Si Si O O Si Si Si O Si O Si Si O O Si O Si Si O Hf O O Hf Hf Hf O O Hf Hf O O O O Hf O O O O Hf Hf Hf Hf Hf O O O O Hf Hf O O O Hf O Hf O O O Hf Hf O O Hf O O Hf O Hf O O O Hf Hf O O O O O O Hf O O O O O O O O O O O O Mg O Mg Mg Mg O O O V O O Mg V O Mg O O", "tags": "0110111011010100010100100010011100100001110011011111110100010000010011112111221212211112112211111122211222221222112122222212122111112212221211111111111111111111111", "positions_angstrom": [[2.528, 2.356, 7.569], [2.301, 7.269, 10.856], [9.399, 9.675, 12.833], [9.384, 2.866, 5.296], [5.798, 3.311, 12.313], [0.142, 4.001, 11.577], [1.31, 8.781, 13.269], [5.701, 1.542, 7.955], [4.192, 1.885, 10.203], [1.762, 8.243, 9.65], [9.777, 0.232, 5.566], [0.05, 8.251, 9.891], [1.121, 2.605, 8.343], [1.844, 1.633, 14.055], [4.651, 5.591, 5.027], [5.046, 5.304, 8.181], [5.757, 1.38, 6.342], [9.156, 8.974, 9.438], [10.267, 6.33, 7.382], [9.29, 4.118, 15.906], [6.161, 8.542, 7.684], [0.676, 4.146, 8.187], [4.222, 9.224, 12.456], [8.3, 8.687, 6.015], [2.06, 7.514, 8.167], [2.782, 2.344, 5.951], [5.465, 0.797, 12.214], [6.246, 7.569, 5.241], [6.214, 5.723, 7.149], [8.679, 10.182, 10.395], [2.359, 9.7, 9.751], [9.377, 4.99, 11.266], [2.756, 3.814, 5.263], [6.211, 10.37, 5.867], [8.063, 4.294, 11.891], [10.495, 1.789, 7.502], [9.468, 9.701, 8.021], [2.093, 6.323, 5.858], [4.251, 1.66, 5.729], [5.256, 8.835, 10.171], [1.355, 2.331, 9.902], [7.799, 7.922, 9.609], [6.706, 8.83, 6.187], [8.045, 3.649, 5.883], [5.688, 9.788, 12.92], [6.772, 2.081, 10.212], [3.29, 5.213, 5.845], [6.935, 9.016, 12.363], [10.254, 1.315, 11.586], [5.247, 6.548, 9.24], [6.557, 1.918, 11.8], [5.382, 3.976, 9.039], [7.918, 1.385, 12.45], [9.519, 6.459, 11.928], [1.117, 7.121, 6.896], [6.684, 4.714, 12.689], [1.428, 1.684, 5.302], [7.371, 4.934, 5.055], [9.78, 4.975, 8.148], [0.749, 2.517, 11.376], [6.162, 5.963, 5.544], [6.855, 2.518, 5.906], [9.676, 9.382, 6.45], [8.59, 4.231, 7.323], [10.389, 1.69, 5.87], [6.122, 7.981, 9.175], [3.717, 4.89, 7.376], [0.492, 8.458, 6.205], [8.99, 0.36, 11.811], [9.239, 5.167, 9.653], [5.44, 2.378, 9.301], [0.14, 9.688, 13.848], [3.583, 9.505, 22.726], [0.114, 10.194, 17.013], [0.97, 3.52, 17.71], [7.189, 1.725, 15.453], [1.834, 3.104, 22.295], [1.835, 8.353, 22.293], [8.775, 6.811, 18.498], [7.086, 7.064, 22.662], [2.477, 8.776, 15.926], [3.583, 5.689, 21.195], [5.334, 8.352, 22.294], [1.359, 2.932, 14.943], [3.208, 4.723, 12.384], [1.238, 6.148, 14.072], [7.122, 5.82, 19.035], [0.088, 0.44, 21.194], [9.592, 6.713, 16.618], [5.443, 3.619, 16.91], [0.082, 4.255, 22.719], [5.333, 9.82, 20.906], [2.008, 1.954, 18.65], [5.394, 2.18, 18.461], [3.865, 4.927, 17.188], [5.624, 7.47, 18.523], [0.778, 7.245, 15.795], [5.211, 6.29, 17.041], [0.085, 7.065, 22.662], [3.586, 1.815, 22.668], [1.835, 4.568, 20.904], [6.647, 10.415, 16.223], [3.6, 9.823, 17.3], [8.837, 9.823, 20.902], [1.837, 1.842, 20.714], [8.838, 7.094, 20.707], [8.834, 3.102, 22.288], [0.085, 9.507, 22.719], [8.624, 1.455, 18.566], [7.082, 4.253, 22.715], [5.331, 1.84, 20.708], [7.086, 1.813, 22.658], [7.204, 3.552, 15.948], [1.91, 7.079, 18.697], [5.334, 7.091, 20.71], [5.787, 9.876, 14.534], [5.333, 3.103, 22.289], [8.834, 4.572, 20.9], [8.84, 1.844, 20.706], [0.084, 5.688, 21.193], [1.837, 7.09, 20.71], [7.085, 0.437, 21.193], [0.097, 0.755, 18.989], [3.584, 4.256, 22.721], [0.642, 8.493, 17.853], [7.084, 5.689, 21.193], [3.584, 0.438, 21.199], [3.526, 8.406, 18.677], [6.885, 0.704, 19.086], [3.747, 7.019, 13.629], [6.184, 6.116, 12.072], [3.602, 0.682, 19.06], [1.837, 9.817, 20.902], [8.836, 8.355, 22.29], [5.434, 8.991, 17.082], [3.584, 7.064, 22.665], [0.085, 1.814, 22.665], [5.332, 4.57, 20.899], [0.135, 6.064, 19.147], [7.085, 9.505, 22.718], [7.533, 2.961, 18.009], [1.908, 0.688, 17.087], [6.863, 4.625, 14.278], [9.923, 1.755, 16.664], [3.122, 0.763, 14.288], [3.52, 5.816, 19.073], [3.814, 2.94, 11.866], [10.215, 9.073, 15.297], [4.302, 7.352, 11.592], [3.978, 10.3, 10.587], [3.129, 9.19, 14.082], [0.493, 0.725, 14.172], [1.969, 2.255, 12.465], [8.557, 10.377, 17.193], [2.95, 5.569, 13.828], [7.476, 8.256, 18.435], [3.525, 4.695, 15.155], [0.878, 7.152, 12.224], [0.159, 3.205, 16.238], [5.055, 0.932, 16.962], [7.718, 7.418, 11.821], [3.572, 3.198, 18.46], [2.033, 6.131, 16.901]]}, "run_times": ["melt and quench of 2 cells with the learned potential PET-MAD, 64 runs (163 atoms): 3,228 to 6,364 s each on 4 vCPUs (AMD EPYC, Intel Xeon).", "r²SCAN relaxation, 128 runs (163 atoms): 107 to 753 s each on 16 vCPUs (AMD EPYC, Intel Xeon).", "HSE06 single point, 4 runs (163 atoms): 547 to 902 s each on 16 vCPUs (AMD EPYC, Intel Xeon)."]}